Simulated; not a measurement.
{"formula": "Sr2Au2Ga", "space_group": "C2/m", "property": "optical response and colour of a metal", "method": {"name": "r²SCAN", "program": "dft", "known_error": "In our tests on 21 metals, its reflectance near 633 nm missed the measured one by 4 percentage points in the median, but by 19 to 28 in copper, TiN and AuAl₂, and in an earlier test by 38 in VN."}, "notes": ["The spectrum is that of independent particles, without local fields or spin–orbit coupling. The free electrons' damping isn't calculated, but taken as 0.1 eV. The transitions between bands are smeared by 0.1 eV, and their lifetimes, which would smooth peaks and dips, are left out.", "A reflectance is a flat surface's at normal incidence, and the colour is that of its mirror reflection in daylight. They and ε are means over polarisations. The film is free-standing and has that mean ε, and the sunlight is AM1.5G. The sphere is far smaller than the wavelength, and a value for a range is a mean over photon energy. The dip is the lowest clear local minimum from 390 to 750 nm, and its place is only rough.", "r²SCAN puts the filled d bands of Au too high, so any transitions from them begin too low, in a true metal by some tenths of an eV.", "The lowest plasmon is taken as the first energy at which ε₁ rises through zero with an ε₂ under 2, or under 5 if that zero is sharp. The strongest peak of energy loss can lie far higher. Over 8 eV ε₁ often grazes zero, so the plasmon can be many eV wide, and another zero could have counted. Its energy hasn't been tested against measurement."], "structure": {"cell": {"a": 11.487, "b": 4.566, "c": 11.374, "beta": 117.83}, "sites": [["Sr", "4i", 0.006, 0, 0.338], ["Sr", "4i", 0.1901, 0, 0.1124], ["Au", "4i", 0.3433, 0, 0.4331], ["Au", "4i", 0.4876, 0, 0.1218], ["Ga", "4i", 0.2777, 0, 0.6392]], "relaxed_in": "r²SCAN", "starting_structure": "a calculated one from the Alexandria database"}, "values": {"unscreened_plasma_energy_of_free_electrons_eV": 2.97, "least_unscreened_plasma_energy_over_polarisations_eV": 2.26, "polarisation_of_plasmon_and_onset": "in the direction in which the crystal conducts best", "lowest_plasmon_eV": 8.56, "interband_onset_eV": null, "reflectance_percent": {"450 nm": 45, "550 nm": 57, "633 nm": 59, "650 nm": 59}, "permittivity_at_633_nm": {"ε1": -5.7, "ε2": 14}, "dip_in_reflectance": {"wavelength_nm": 470, "reflectance_percent": 44}, "interband_ε2": {"0.5 eV": 75, "0.75 eV": 42, "1 eV": 29, "1.25 eV": 19, "1.5 eV": 16, "2 eV": 13, "3 eV": 8.4, "5 eV": 4.9}, "plasmonic_quality_−ε1/ε2_at_633_nm": 0.4, "colour_CIELAB": {"L*": 79, "a*": 1, "b*": 10, "C*": 10}, "sunlight_absorbed_by_an_opaque_piece_percent": 41, "daylight_through_a_10_nm_film_percent": 37, "width_of_hyperbolic_range_eV": 0.0, "absorption_of_a_small_sphere_in_water_um2_per_um3": {"400 to 700 nm": 27, "700 to 1350 nm": 6.8}, "mean_interband_ε2_from_800_to_2500_nm": 33}, "ground_state": {"method": "r²SCAN", "program": "dft", "energy_above_hull_meV_per_atom": 44, "magnetic_order": "none"}, "notes_on_the_results": {"notes": ["The free electrons' plasma energy is 2.97 eV (3.4 along b, 3.1 at 46° from c and 2.3 at 19° from a). The plasmon is given for light polarised in the direction in which the crystal conducts best. That polarisation's ε₁ first rises through zero at 3.85 eV, but with an ε₂ of 3.0 that is too damped to count as a plasmon. With such a loss a zero counts only if its width is under a fifth of its energy, and this one's width is 1.24 eV. The lowest zero that is sharp, or has little loss, is the plasmon at 8.56 eV.", "Up to 8 eV, the mean ε₂ of the transitions between bands has a local peak of 5.0 at 4.6 eV. For light polarised in the direction in which the crystal conducts best, the ε₂ of the transitions between bands is already over 1 at 0.3 eV, the lowest energy that is looked at, so no onset is given. A clear window, in which it stays under 1 just above the plasmon, is looked for only where the plasmon lies under 5 eV.", "At 633 nm, by axis, ε is −8.9 + 11i at 43° from c, −6.4 + 14i along b and −1.8 + 17i at 15° from a. Depending on the polarisation, the reflectance runs from 54 to 64%, a contrast of 10 points.", "Between 0.5 and 5 eV, a small sphere of it in water absorbs with its most prominent peak at 3.51 eV, where its cross-section for each volume is 83 μm² per μm³ and ε is −2.7 + 3.2i for the polarisation that absorbs most. The sphere's plasmon needs ε₁ near −3.5 and a small ε₂.", "From 3.85 eV to 5.41 eV, ε₁ is negative for one polarisation and positive for another, and that is the widest of several such stretches. But to count as hyperbolic it has to be larger in size than ε₂ in both, and no such range is 0.05 eV wide. Within that stretch it comes nearest at 4.03 eV, where ε is −1.3 + 4.8i at 28° from c and 0.85 + 3.0i along b."]}, "run_times": {"this_property": ["r²SCAN single point with independent-particle optics (10 atoms, 240 k-points, 120-point k-mesh for the optics, 166 bands, k·p interpolation between the k-points): 36 s on 16 vCPUs (AMD EPYC)."]}}